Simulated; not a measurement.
{"step": "cyclo[CH(O)CHCHCHCH]* → (Cp)* + O*", "abbreviations": {"Cp": "cyclopentadienyl, C5H5"}, "face": "Rh(211)", "about": "Part of a network of reactions for the thermal atomic layer deposition of Rh on itself. The slab was cut from the crystal at rev-vdW-DF2's lattice (a = 3.811 Å), and is 8.4 Å thick, with its lowest 50% of atoms held. It has (111) terraces three atoms wide, between (100) steps. In rev-vdW-DF2's tests of this slab with Cl, CO and an adatom, a finer k-mesh than the energies' moved an energy of adsorption by up to 0.02 eV (1.3%), a wider cell (where the site was the same) by 0.006 eV (0.4%), and more held layers by 0.03 eV (1.7%), where the percentages are of those energies' mean size. The clean slab has no moment in rev-vdW-DF2, but r²SCAN+rVV10 has a magnetic state that is 2 meV an atom lower, which isn't used.", "method": "Plane-wave PAW DFT in our DFT code. rev-vdW-DF2 made the structures and vibrations, from starts that learned potentials proposed, and r²SCAN+rVV10, optB88-vdW and RPBE are single points on those structures. optB88-vdW is close kin to rev-vdW-DF2, so their agreement shows little, and RPBE has no dispersion, so it binds large fragments too weakly. A star marks what is adsorbed. Each fragment is alone in its cell on a clean face, where a film that grows is crowded and rough. Energies are electronic, with no zero-point energy unless they say so. The slab is Rh72, with its lowest 36 atoms held, in a cell of 1.07 nm² by 25 Å, with a dipole correction. Its k-mesh is 2×2 shifted for structures and 3×3 for energies, which are extrapolated from a Gaussian smearing of 0.2 eV. Each energy had a search for lower electronic states. rev-vdW-DF2's also tested for a magnet, and the other methods have spin only where it found one. Wavenumbers are with the slab held still, so by the reduced mass the stretch of a bond to one of its atoms is too low, by up to about half where that atom is much the lighter. Reactants and products are each at their lowest found, and apart, from runs that aren't among those timed here. Atoms count as bonded within 1.22 times the sum of their covalent radii plus 0.1 Å, and hollows of different stacking aren't told apart.", "search": "The learned potential PET-MAD began 18 scans and 40 guesses with the bonds half made, and refined the lowest, which it also tried at 24 other places. Another learned potential climbed from 32 copies of the lowest tops. DFT tried 2 of the lowest paths, and a lower one may exist. Moves between sites and conformers are taken to be faster than the step. One calculator jumped between all these structures, which is the likely cause of any warning on its trajectory's energy.", "known_errors": ["Against 15 barriers of small molecules on Ru, Rh, Ir and NiAl, derived from measurements (three are those of functionals that match molecular beams, one of them RPBE), the mean absolute error was 0.41 eV (46% of the mean size) in rev-vdW-DF2, 0.50 (55%) in r²SCAN+rVV10, 0.35 (39%) in optB88-vdW and 0.16 (18%) in RPBE. On average rev-vdW-DF2 put the 7 from the gas 0.56 eV (77%) too low, the 5 splittings on the surface 0.29 eV (31%) too low and the 3 recombinations 0.28 eV (22%) too high. In rev-vdW-DF2, 29 differences between them of over 0.2 eV (0.87 on average) were 58% off, and 86% had the right sign. So rev-vdW-DF2 missed our pass mark (0.2 eV and 25%, with differences under 50% off and 85% right in sign). RPBE met it. Trends between faces are barely tested. No measured case had a halogen, a precursor or a large ligand, or was on Mo or a silicide.", "A random 162 steps were searched again on PET-MAD alone, about three times as hard and from another seed. In rev-vdW-DF2 its top was over 0.1 eV lower (about 14% of a typical barrier) in 24, and that much higher in 11. Only 10 of the lower ones were converged saddles that lead to the products, and those were at most 0.5 eV lower.", "As a test of the program alone, VASP made r²SCAN+rVV10 single points on the same structures for 1099 steps of smaller fragments without spin. Its barriers differed from our DFT code's by a mean 0.004 eV (0.6% of their mean size), and by at most 0.03."], "outcome": "The top is a saddle that was converged on DFT's forces, with a negative curvature along its mode. DFT relaxations from its two sides gave the structures before and after it. Those could stop at 0.05 eV/Å, so either may be a shelf and no true minimum.", "top_above_the_reactants_eV": {"rev-vdW-DF2": 0.53, "r²SCAN+rVV10": 0.51, "optB88-vdW": 0.54, "RPBE": 0.79, "range": "0.28 eV, 47% of their mean size (0.03 eV without RPBE)"}, "reaction_energy_eV": {"rev-vdW-DF2": -0.91, "r²SCAN+rVV10": -0.93, "optB88-vdW": -0.89, "RPBE": -0.92, "range": "0.04 eV, 4% of their mean size (0.04 eV without RPBE)", "signs": "agree"}, "rates": {"about": "By transition-state theory, at kT/h over the highest in free energy of the top and the two sides, with no tunnelling, diffusion or count of equivalent paths. Where two fragments meet, a constant is per site, and is to be multiplied by both coverages. The adsorbate's atoms vibrate harmonically on a rigid slab, with imaginary modes and those under 50 cm⁻¹ raised to that, which understates the entropy of what is loosely bound.", "°C": [200, 300, 400], "forward": {"rev-vdW-DF2_zero_point_change_to_the_top_eV": -0.04, "rev-vdW-DF2_prefactor_over_the_top_at_300_°C_per_s": "4.9e+12", "log10_rate_constant_per_s": {"rev-vdW-DF2": [7.4, 8.4, 9.1], "r²SCAN+rVV10": [7.6, 8.6, 9.2], "optB88-vdW": [7.3, 8.3, 9.0], "RPBE": [4.7, 6.2, 7.2], "range": [2.9, 2.4, 2.0], "range_without_RPBE": [0.3, 0.3, 0.2]}}, "backward": {"rev-vdW-DF2_zero_point_change_to_the_top_eV": 0.01, "rev-vdW-DF2_prefactor_over_the_top_at_300_°C_per_s": "1.8e+12", "log10_rate_constant_per_s": {"rev-vdW-DF2": [-3.2, -0.5, 1.4], "r²SCAN+rVV10": [-3.2, -0.5, 1.4], "optB88-vdW": [-3.1, -0.4, 1.5], "RPBE": [-6.0, -2.8, -0.6], "range": [2.9, 2.4, 2.1], "range_without_RPBE": [0.1, 0.1, 0.1]}}}, "in_rev-vdW-DF2": {"apart": {"cyclo[CH(O)CHCHCHCH]*": "O to 1 Rh; C to 1 Rh (×4)", "(Cp)*": "C to 1 Rh (×5)", "O*": "O to 2 Rh"}, "along_the_path": {"before": {"eV_against_the_top_on_the_structures_mesh": -0.3, "parting_O1–C2_Å": 1.46, "bonded": "O to 3 Rh; C to 1 Rh (×4)"}, "top": {"eV_against_the_top_on_the_structures_mesh": 0.0, "parting_O1–C2_Å": 1.89, "bonded": "O to 3 Rh; C to 1 Rh (×4)"}, "after": {"eV_against_the_top_on_the_structures_mesh": -0.48, "parting_O1–C2_Å": 2.81, "bonded": "O to 3 Rh; C to 1 Rh (×4)"}}, "at_the_top": {"bonds_to_the_slab_Å": {"O1–Rh(s)": [2.01, 2.07, 2.07], "C4–Rh(s)": [2.16], "C6–Rh(s)": [2.15], "C8–Rh(s)": [2.15], "C10–Rh(s)": [2.16]}, "own_bonds_Å": {"C2–C4": 1.47, "C4–C6": 1.44, "C6–C8": 1.48, "C2–C10": 1.47, "C8–C10": 1.44}, "bader_charge_e": -0.67, "bader_charges_e": {"O1": -0.78, "C2": 0.13, "C4": -0.09, "C6": -0.08, "C8": -0.08, "C10": -0.09}, "work_function_eV": {"clean": 5.15, "with_it": 4.4}, "d_band_centre_of_the_bonded_atoms_when_clean_eV": -1.76, "largest_move_of_a_slab_atom_Å": 0.11, "wavenumbers_cm-1": "349i 126 164 171 318 339 362 395 416 562 600 744 752 754 765 819 850 928 951 976 1025 1032 1041 1235 1258 1290 1333 1372 3067 3090 3098 3103 3110", "structure_Å": "O1 0.00 0.00 0.16; C2 -0.52 -0.64 1.87; H3 0.12 0.14 2.30; C4 -0.15 -2.05 1.96; H5 0.84 -2.37 2.27; C6 -1.35 -2.83 2.11; H7 -1.40 -3.82 2.55; C8 -2.50 -1.89 2.11; H9 -3.46 -2.14 2.55; C10 -1.98 -0.56 1.96; H11 -2.49 0.35 2.27; Rh(s) -1.36 0.52 -1.31; Rh(s) 0.78 -1.23 -1.31; Rh(s) 1.16 1.42 -0.66; Rh(s) -0.67 -2.99 0.08; Rh(s) -2.79 -1.26 0.08"}}, "run_times": ["a search for a fragment's poses with the learned potential PET-MAD (83 atoms): 545 s on 16 vCPUs (AMD EPYC).", "a search for a step's saddles with the learned potential PET-MAD (83 atoms): 1,013 s on 16 vCPUs (AMD EPYC).", "rev-vdW-DF2 search for a saddle and its ends in our DFT code, with the learned potential PET-MAD choosing the steps (83 atoms): 540 s on 16 vCPUs (AMD EPYC).", "rev-vdW-DF2 relaxation of a slab in our DFT code (72 atoms): 34 s on 16 vCPUs (AMD EPYC).", "rev-vdW-DF2 single point on a slab in our DFT code, with a search for lower electronic states, 3 runs (72 to 83 atoms): 25 to 380 s each on 16 vCPUs (AMD EPYC).", "r²SCAN+rVV10 single point on a slab in our DFT code, with a search for lower electronic states, 2 runs (72 to 83 atoms): 122 to 541 s each on 16 vCPUs (AMD EPYC, Intel Xeon).", "optB88-vdW single point on a slab in our DFT code, with a search for lower electronic states, 2 runs (72 to 83 atoms): 38 to 94 s each on 16 vCPUs (AMD EPYC).", "RPBE single point on a slab in our DFT code, with a search for lower electronic states, 2 runs (72 to 83 atoms): 29 to 118 s each on 16 vCPUs (AMD EPYC).", "searches for saddles and their ends with a learned potential, and not DFT (83 atoms): 12 s on one shared H100.", "rev-vdW-DF2 force constants of an adsorbate by finite differences in our DFT code, 2 runs (83 atoms): 515 to 1,185 s each on 16 vCPUs (AMD EPYC, Intel Xeon)."]}